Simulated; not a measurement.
{"formula": "RaGa2O4", "space_group": "P6_322", "property": "relaxed structure and formation energy", "method": {"name": "r²SCAN", "program": "dft", "known_error": "On oxides and halides in our tests, it missed measured formation enthalpies by 0.07 eV per atom and volumes by 1% on average."}, "notes": ["A learned potential took the relaxation's first steps, and DFT finished it. No distortion of lower symmetry was looked for, except any that an order of spins or orbitals brings, so the crystal may be unstable against one.", "The values with spin–orbit coupling rest on a further run, with no atom moved. All the others leave it out.", "The hull is built from a list of measured and predicted phases of these elements, in the same method. Most of those were relaxed by a learned potential and then loosely by DFT, which in a few left the potential's cell as it was.", "A label such as O1 counts that element's sites, in the structure's order.", "The formation energy is relative to bcc Ra, α-Ga and O₂ molecules.", "Nearly all the compounds of Ra from which the hull is built are copies of like elements' compounds, so a missing competing phase is likelier than usual.", "Radium has no stable isotope, so this crystal is radioactive.", "The gap in r²SCAN is typically 20 to 30% too narrow, by our tests."], "structure": {"cell": {"a": 5.368, "c": 9.244}, "sites": [["Ra", "2b", 0, 0, 0.25], ["Ga", "4f", "1/3", "2/3", 0.0517], ["O", "2c", "1/3", "2/3", 0.25], ["O", "6g", 0.66, 0, 0]], "relaxed_in": "r²SCAN", "before_relaxation": {"source": "a guess, made by putting other elements into another crystal's structure, with its cell estimated from like compounds, by learned potentials and a fit to DFT's volumes", "space_group": "P6_322", "cell": {"a": 5.395, "c": 9.275}, "sites": [["Ra", "2b", 0, 0, 0.25], ["Ga", "4f", "1/3", "2/3", 0.0513], ["O", "2c", "1/3", "2/3", 0.25], ["O", "6g", 0.6595, 0, 0]]}}, "values": {"formation_energy_eV_per_atom": -2.399, "energy_above_hull_meV_per_atom": 8, "cohesive_energy_eV_per_atom": 5.04, "band_gap_eV": 3.52, "gap_is_direct": true, "least_direct_gap_eV": 3.52, "density_g_per_cm3": 6.18, "volume_Å3_per_atom": 16.48, "magnetic_order": "none", "formation_energy_with_spin_orbit_eV_per_atom": -2.397, "band_gap_with_spin_orbit_eV": 3.49, "least_direct_gap_with_spin_orbit_eV": 3.49, "dimensions_of_bonding": 3, "is_polar": false, "nearest_neighbours_Å": {"Ga–O": 1.83, "Ra–O": 2.94}, "neighbours": {"Ra": "9 O (6 at 2.94 and 3 at 3.10 Å)", "Ga": "4 O at 1.83 Å [GaO₄ tetrahedron, angles 105 to 113°]", "O1": "2 Ga at 1.83 Å (180° apart) and 3 Ra at 3.10 Å", "O2": "2 Ga at 1.83 Å (124° apart) and 2 Ra at 2.94 Å"}, "shortest_distances_of_other_pairs_Å": {"Ga–Ga": 3.24, "Ra–Ga": 3.6}, "lowest_mixture_of_other_formulas": [{"formula": "Ra2Ga6O11", "space_group": "Pnnm", "share_of_atoms": 0.543, "formation_energy_eV_per_atom": -2.333, "structure_is_by_analogy": true}, {"formula": "Ra3Ga4O9", "space_group": "P-1", "share_of_atoms": 0.457, "formation_energy_eV_per_atom": -2.462, "structure_is_by_analogy": true}], "energy_above_that_mixture_meV_per_atom": -6}, "notes_on_the_results": {"notes": ["Through its 9 O, Ra shares faces with 2 Ra, edges with 6 Ga, and corners with 6 Ra and 6 Ga. Through its 4 O, Ga shares edges with 3 Ra, and corners with 3 Ra and 4 Ga (Ga–O–Ga 124 to 180°).", "The crystal lies 8 meV per atom above another structure of this formula, one built by analogy with a form of BaGa₂O₄, in space group P6_3. That structure has a formation energy of −2.406 eV per atom and 16.4 Å³ per atom, and is listed with 56 atoms in its primitive cell. On its own mesh of k-points, that structure's gap is 3.5 eV in r²SCAN.", "The relaxed crystal is itself among the listed phases, one built by analogy with a form of BaAl₂O₄.", "No moments survive from a start with parallel spins.", "The band gap is direct, at Γ."]}, "run_times": {"relaxation_and_ground_state": ["The learned potential PET-MAD, first guess at the structure, which DFT may not use (14 atoms): 10 s on 4 vCPUs (Intel Xeon).", "r²SCAN single point, 3 runs (14 atoms): from 21 s (48 k-points) to 53 s (75 k-points, spin-polarised) on 4 vCPUs (Intel Xeon), summing to 1.9 min.", "r²SCAN relaxation (14 atoms, 75 k-points, 6 steps): 97 s on 4 vCPUs (Intel Xeon).", "r²SCAN single point with band energies, 2 runs (14 atoms, 75 k-points): 28 s (bands at 17 k-points) and 59 s (bands at 48 k-points) on 4 vCPUs (Intel Xeon).", "r²SCAN+SOC single point with band energies (14 atoms, 48 k-points, bands at 8 k-points): 31 s on 16 vCPUs (Intel Xeon).", "Together these used 29 vCPU-minutes."]}}